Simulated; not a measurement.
{"formula": "ScAu2", "space_group": "I4/mmm", "property": "pair of antisites", "of": {"defect": "Au and Sc on each other's sites", "charge": 0}, "method": {"name": "r²SCAN supercell, relaxed in a fixed cell", "program": "dft", "known_error": "It wasn't checked against measurement; in our tests larger cells changed it by up to 0.52 eV, and may change it by more where the two atoms aren't neighbours or leave their sites."}, "notes": ["Two nearby atoms of unlike elements, from among Au and Sc, were exchanged in a supercell of 48 atoms that repeats every 10.0 Å, and all atoms were relaxed in the fixed cell.", "The values leave out spin–orbit coupling."], "values": {"energy_to_exchange_two_nearby_atoms_eV": 3.21}, "structure": {"cell": {"a": 3.542, "c": 8.757}, "sites": [["Sc", "2a", 0, 0, 0], ["Au", "4e", 0, 0, 0.3368]], "relaxed_in": "r²SCAN", "starting_structure": "a calculated one from the Materials Project"}, "ground_state": {"method": "r²SCAN", "program": "dft", "energy_above_hull_meV_per_atom": 0, "magnetic_order": "none"}, "notes_on_the_results": {"notes": ["The cheapest pair is Au–Sc (2.95 Å), whose exchange takes 3.21 eV.", "The mean distance to the atoms that were nearest to each site goes from 2.91 to 2.99 Å with Sc on Au's site (6 Au and 4 Sc, which end at 2.64 to 3.25 Å) and from 2.90 to 2.92 Å with Au on Sc's site (1 Sc and 9 Au, which end at 2.64 to 3.09 Å). Those atoms are each site's nearest before the swap, and needn't be so afterwards.", "A learned potential (PET-OMat) gave DFT its first guesses, and found no other low minimum by pushing the atoms around this pair, leaving aside any in which it goes back. Also relaxed: Au–Sc (2.88 Å), 0.15 eV higher."]}, "run_times": {"this_property": ["The learned potential PET-OMat, relaxations of a supercell with an antisite pair (48 atoms, 2 defect positions): 33 s on 16 vCPUs (AMD EPYC).", "r²SCAN relaxation in a fixed cell, 3 runs (48 atoms, 16 k-points): from 24 s to 39 s (both of those: 4 steps) on 16 vCPUs (AMD EPYC), summing to 88 s.", "r²SCAN single point, 6 runs (48 atoms): from 43 s (16 k-points, spin-polarised) to 2.7 min (200 k-points) on 16 vCPUs (AMD EPYC), summing to 7.8 min.", "r²SCAN single point, 2 runs (3 atoms): 5 s (256 k-points) and 9 s (3,200 k-points) on 4 vCPUs (AMD EPYC).", "Together these used 2.6 vCPU-hours.", "Its runs, timed or not, include those on the perfect crystal."]}}